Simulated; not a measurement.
{"material": "amorphous B₆₀Si₄₀ at 2.282 g/cm³", "nominal_atomic_percent": {"B": 60.0, "Si": 40.0}, "how_its_cells_were_made": "Learned potentials (NEPs) cooled 6 melts of about 100 atoms (starting temperature 2100 to 2400 K) at 4.6 to 21 K/ps, at the stated density. Of several coolings of each, the amorphous one of lowest energy was annealed by the learned potential PET-MAD. The amorphous ones were 6 from NEP89. VASP, in r²SCAN+rVV10 without spin, then relaxed each glass's atoms at 0 K. Springs hindered gas molecules from forming while it was hot. The density is an input. So fast a quench leaves far more dangling bonds than a real film has, and the composition may really crystallise or unmix.", "cells": 6, "density": {"method": "It's an input.", "g_per_cm3": 2.28}, "pressure": {"method": "The static pressure at that density, in r²SCAN+rVV10 by our DFT code.", "known_error": "It was within 1.5 GPa of VASP's in 19 films. It depends on the quench, and isn't a prediction of a deposited film's stress.", "gpa": -3.7}, "thermal_conductivity": {"method": "Calculated by the harmonic theory of Allen and Feldman, in r²SCAN+rVV10 without spin, by our plane-wave PAW DFT code. That relaxed each cell's atoms again at its volume, to 0.003 eV/Å, and found its force constants by perturbation theory, at 500 eV and the k-point (¼, ¼, ¼). They were interpolated to 4×4×4 wavevectors. The long-ranged forces of the Born charges are left out in every cell, where the filled and empty levels at that k-point, which may be a defect's, lie within 0.5 eV, and the levels there are smeared by 0.05 eV. A mode's diffusivity sums its couplings to the others by the heat flux, and we gave that sum's delta function a Gaussian's standard deviation of 1.5 meV, which is four spacings of the lower half of the modes. The modes have Bose–Einstein statistics, and the structure is frozen at every temperature. Anharmonicity, the long free paths of sound waves, any electrons' heat and a film's interfaces are left out.", "known_error": "It failed its check, and can read far too low. For 17 films of silicon nitride, silicon and carbon at room temperature, it gave a median 0.7 of the measured value, and 0.4 to 1.0 for eight in ten. It told them apart no better than one constant does. Hydrogenated silicon came out at a third of the measured value, and a bulk diamond-like carbon at under a tenth. Three carbon films read 0.8 to 1.5 at room temperature, and 0.4 to 0.9 at 100 K.", "numerical_tests": "In tests on ten networks' cells, more k-points moved the value at 300 K by 1% or less, and the Born charges' forces by up to 3%. Twice the atoms raised silicon's by 11%. VASP's force constants, with our own sum, agreed within about 1% in one cell.", "cautions": ["Some of these results are doubtful; see the notes after them."], "at_300_k_w_per_m_k": 0.803, "its_standard_error_over_the_cells": 0.009, "by_cell_at_300_k_w_per_m_k": {"1": 0.792, "2": 0.838, "3": 0.778, "4": 0.784, "5": 0.817, "6": 0.811}, "thermal_diffusivity_at_300_k_mm2_per_s": 0.388, "by_temperature_w_per_m_k": {"100 K": 0.403, "150 K": 0.578, "200 K": 0.688, "250 K": 0.757, "300 K": 0.803, "400 K": 0.856, "500 K": 0.884, "600 K": 0.901}, "notes_on_the_results": {"cautions": ["In every cell, halving or doubling the Gaussian changes the value at 100 K by 16 to 20%."]}}, "minimum_thermal_conductivity": {"method": "Cahill and Pohl's formula, for comparison, with the speeds of sound from Voigt's averages of VASP's r²SCAN+rVV10 elastic constants. For those a learned potential proposed how the ions follow a strain.", "known_error": "For 17 films, the value at 300 K was a median 0.75 of the measured one, and 0.55 to 1.5 for eight in ten. It told them apart no better than one constant does.", "longitudinal_and_transverse_speeds_km_per_s": [9.18, 5.5], "at_300_k_w_per_m_k": 1.4, "at_high_temperature_w_per_m_k": 2.0}, "thermodynamics": {"method": "Our harmonic sums over the same r²SCAN+rVV10 modes of our DFT code, at constant volume.", "known_error": "They weren't checked against measurements. They leave out anharmonicity, expansion, the glass transition and the configurational entropy.", "heat_capacity_j_per_g_k": {"100 K": 0.257, "150 K": 0.462, "200 K": 0.642, "250 K": 0.79, "300 K": 0.907, "400 K": 1.07, "500 K": 1.17, "600 K": 1.23}, "vibrational_entropy_at_300_k_j_per_k_and_mole_of_atoms": 13.1, "zero_point_energy_mev_per_atom": 91.1}, "vibrations": {"method": "Our sums over the same harmonic r²SCAN+rVV10 modes and Allen–Feldman diffusivities of our DFT code, with the cells pooled. A participation ratio is 1 where all atoms share a mode's energy equally.", "known_error": "They weren't checked against measurements. In four cells of various glasses, VASP's wavenumbers agreed within about 5 cm⁻¹ (root mean square). So small a cell describes the lowest band poorly, and overstates a localised mode's participation ratio.", "columns": ["per cent of the modes", "their mean diffusivity in mm²/s", "per cent of the conductivity at 300 K", "their mean participation ratio at Γ"], "by_wavenumber_per_cm": {"0 to 100": [1.5, 2.255, 13.0, 0.19], "100 to 200": [11.5, 0.704, 30.8, 0.3], "200 to 300": [14.7, 0.499, 26.0, 0.36], "300 to 400": [14.5, 0.388, 17.9, 0.39], "400 to 500": [13.9, 0.217, 8.4, 0.36], "500 to 600": [10.7, 0.082, 2.1, 0.24], "600 to 700": [10.4, 0.05, 1.0, 0.2], "700 to 800": [8.5, 0.038, 0.5, 0.15], "800 to 900": [7.9, 0.028, 0.3, 0.11], "900 to 1000": [4.7, 0.014, 0.1, 0.07], "1000 to 1100": [1.4, 0.006, 0.0, 0.04], "1100 to 1200": [0.3, 0.0, 0.0, 0.03], "1200 to 1300": [0.1, 0.0, 0.0, 0.03]}}, "run_times": ["r²SCAN+rVV10 relaxation, perturbation theory and Allen–Feldman sums in our DFT code, 6 runs (100 atoms): 407 to 462 s each on 16 vCPUs (AMD EPYC)."]}